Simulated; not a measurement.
{"formula": "NaSb2F7·H2O", "space_group": "P2_1/c", "property": "a calculation that gave no result", "of": {"calculation": "Bader's analysis"}, "method": {"name": "Bader's analysis, for the crystal as relaxed in r²SCAN", "program": "dft"}, "notes": ["The remaining notes are on the crystal's structure and ground state.", "The gap of a halide in r²SCAN is typically 25 to 35% too narrow, by our tests."], "structure": {"cell": {"a": 5.338, "b": 9.457, "c": 13.517, "beta": 96.22}, "sites": [["Na", "4e", 0.2383, 0.0615, 0.4249], ["Sb", "4e", 0.2161, 0.6638, 0.5236], ["Sb", "4e", 0.3779, 0.2006, 0.7086], ["O", "4e", 0.0623, 0.5035, 0.2127], ["H", "4e", 0.0388, 0.531, 0.7367], ["H", "4e", 0.1571, 0.5835, 0.2437], ["F", "4e", 0.008, 0.1766, 0.8727], ["F", "4e", 0.0915, 0.6461, 0.9888], ["F", "4e", 0.1061, 0.1035, 0.0615], ["F", "4e", 0.2953, 0.7137, 0.3199], ["F", "4e", 0.425, 0.5445, 0.7289], ["F", "4e", 0.4299, 0.1025, 0.5812], ["F", "4e", 0.4667, 0.7131, 0.1349]], "relaxed_in": "r²SCAN", "starting_structure": "a calculated one from the Materials Project"}, "ground_state": {"method": "r²SCAN", "program": "dft", "energy_above_hull_meV_per_atom": 0, "magnetic_order": "none"}, "notes_on_the_results": {"notes": ["The DFT code has no result, since this run didn't finish."]}, "run_times": {"this_calculation": ["r²SCAN single point with Bader charges, stopped by an error, 3 runs (52 atoms, 72 k-points): 83 s to 4.1 min each on 16 vCPUs (AMD EPYC), summing to 7.3 min."]}}